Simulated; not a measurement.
{"formula": "HfRhPdIn", "space_group": "F-43m", "property": "relaxed structure and formation energy", "method": {"name": "r²SCAN", "program": "dft", "known_error": "On alloys and other crystals with few anions or none in our tests, it missed measured formation enthalpies by 0.05 eV per atom and volumes by 1.5% on average. Its competing phases and elements may have used any of our builds. Put on one zero, their energies agreed within 0.13 meV per atom in nine of ten, but about one magnetic run in fifty ended in another state."}, "notes": ["A learned potential took the relaxation's first steps, and DFT finished it. No distortion of lower symmetry was looked for, except any that an order of spins or orbitals brings, so the crystal may be unstable against one.", "The values with spin–orbit coupling rest on a further run, with no atom moved. All the others leave it out.", "The hull is built from a list of measured and predicted phases of these elements, in the same method. Most of those were relaxed by a learned potential and then loosely by DFT, which in a few left the potential's cell as it was.", "In our tests the cohesive energies of 22 transition metals missed by 0.4 eV per atom on average, and a compound carries its elements' errors in proportion.", "The states at the Fermi level are averaged over about 0.1 eV.", "Our list of phases has no other structure of this formula, so none was compared."], "values": {"formation_energy_eV_per_atom": -0.765, "energy_above_hull_meV_per_atom": 36, "cohesive_energy_eV_per_atom": 5.34, "band_gap_eV": 0.0, "states_at_fermi_level_per_eV_per_atom": 0.57, "unenhanced_sommerfeld_coefficient_mJ_per_K2_per_mol_of_atoms": 1.35, "density_g_per_cm3": 12.18, "volume_Å3_per_atom": 17.13, "magnetic_order": "none", "formation_energy_with_spin_orbit_eV_per_atom": -0.767, "band_gap_with_spin_orbit_eV": 0.0, "states_at_fermi_level_with_spin_orbit_per_eV_per_atom": 0.57, "dimensions_of_bonding": 3, "is_polar": false, "nearest_neighbours_Å": {"Hf–Pd": 2.81, "Rh–In": 2.81}, "neighbours": {"Hf": "4 Pd at 2.81 Å, 4 Rh at 2.81 Å and 6 In at 3.25 Å", "Rh": "4 In at 2.81 Å, 4 Hf at 2.81 Å and 6 Pd at 3.25 Å", "Pd": "4 Hf at 2.81 Å, 4 In at 2.81 Å and 6 Rh at 3.25 Å", "In": "4 Rh at 2.81 Å, 4 Pd at 2.81 Å and 6 Hf at 3.25 Å"}, "lowest_mixture_of_other_formulas": [{"formula": "Pd2HfIn", "space_group": "Fm-3m", "share_of_atoms": 0.5, "formation_energy_eV_per_atom": -0.733, "structure_is_from": "the Materials Project"}, {"formula": "Rh2HfIn", "space_group": "I4/mmm", "share_of_atoms": 0.5, "formation_energy_eV_per_atom": -0.871, "structure_is_from": "OQMD"}], "energy_above_that_mixture_meV_per_atom": 36}, "structure": {"cell": {"a": 6.496}, "sites": [["Hf", "4a", 0, 0, 0], ["Rh", "4c", 0.25, 0.25, 0.25], ["Pd", "4d", 0.75, 0.75, 0.75], ["In", "4b", 0.5, 0.5, 0.5]], "relaxed_in": "r²SCAN", "before_relaxation": {"source": "a calculated one from the Alexandria database", "space_group": "F-43m", "cell": {"a": 6.539}, "sites": [["Hf", "4a", 0, 0, 0], ["Rh", "4c", 0.25, 0.25, 0.25], ["Pd", "4d", 0.75, 0.75, 0.75], ["In", "4b", 0.5, 0.5, 0.5]]}}, "notes_on_the_results": {"notes": ["The formation energy is relative to hcp Hf, fcc Rh, fcc Pd (ferromagnetic in r²SCAN, unlike the real metal; the moments lower that metal by about 10 meV per Pd atom) and tetragonal In.", "No lower state came from starting with parallel or opposed spins."]}, "run_times": {"relaxation_and_ground_state": ["The learned potential PET-MAD, first guess at the structure, which DFT may not use (4 atoms): 12 s on 4 vCPUs (AMD EPYC).", "r²SCAN single point, 7 runs: from 6 s (4 atoms, 8×8×8 k-mesh, light settings) to 24 s (8 atoms, 256 k-points, spin-polarised, light settings) on 4 vCPUs (AMD EPYC), summing to 85 s.", "r²SCAN relaxation, 2 runs (4 atoms, 4 steps): 11 s (8×8×8 k-mesh) and 24 s (15×15×15 k-mesh) on 4 vCPUs (AMD EPYC).", "r²SCAN single point with band energies (4 atoms, 9×9×9 k-mesh, bands at 108 k-points): 10 s on 4 vCPUs (AMD EPYC).", "r²SCAN single point with density of states (4 atoms, 2,000 k-points): 15 s on 4 vCPUs (AMD EPYC).", "r²SCAN+SOC single point with density of states (4 atoms, 2,000 k-points): 12 s on 16 vCPUs (AMD EPYC).", "Together these used 14 vCPU-minutes."]}}